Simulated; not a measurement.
{"formula": "Rb3LiCe2Se6", "space_group": "C2/m", "property": "band gap", "method": {"name": "HSE06, without phonons or spin–orbit coupling, but for the values that name the coupling", "program": "dft", "known_error": "In our three tests on gaps that end in an empty f level, HSE06 without spin–orbit coupling lay 0 to 1.1 eV above the measured optical gap."}, "notes": ["HSE06's band edges were sought on its k-mesh, at points where the ground state's bands lie at or near their edges, and where its own levels pointed to a narrower gap. So a place that symmetry doesn't fix is usually taken from those bands, and is only rough.", "Coordinates of k are in the reciprocal axes of the conventional cell.", "The remaining notes are on the crystal's structure and ground state.", "r²SCAN leaves the 4f electron of trivalent Ce at the Fermi level, which can make an insulator a metal. A partly filled 4f shell has several states in r²SCAN, and a calculation can end in one that is up to 0.1 eV per atom above the lowest."], "caution": "The crystal's structure or ground state is in some doubt; see the notes after the results.", "values": {"band_gap_eV": 2.02, "gap_type": "indirect", "valence_top_at": "near k = (0.39, 0.41, −0.16)", "conduction_bottom_at": "zone-boundary point k = (0, 0, 0.5)", "least_direct_gap_eV": 2.08, "least_direct_gap_at": "Γ", "band_gap_with_spin_orbit_eV": 1.94}, "structure": {"cell": {"a": 7.369, "b": 12.775, "c": 8.189, "beta": 107.26}, "sites": [["Rb", "2a", 0, 0, 0], ["Rb", "4g", 0, 0.3405, 0], ["Li", "2d", 0, 0.5, 0.5], ["Ce", "4h", 0, 0.1672, 0.5], ["Se", "4i", 0.2213, 0, 0.6926], ["Se", "8j", 0.2386, 0.327, 0.6977]], "relaxed_in": "r²SCAN+rVV10", "starting_structure": "a calculated one from the Alexandria database"}, "ground_state": {"method": "r²SCAN+rVV10", "program": "dft", "energy_above_hull_meV_per_atom": 33, "band_gap_eV": 1.23, "magnetic_order": "none"}, "notes_on_the_results": {"notes": ["The gap with spin–orbit coupling is HSE06's, less the 0.08 eV that the coupling takes from the gap in r²SCAN on this structure.", "The remaining notes are on the crystal's structure and ground state.", "Its Ce comes out tetravalent, with no moment, which is doubtful in a compound without N, O, F or Cl: in our tests Ce was trivalent in all 30 such compounds that had a gap and a measured structure, though most of their formulas ask for that. So the real crystal, if it exists, may have moments on Ce, and then a narrower gap or none, whatever the method's usual error."]}, "run_times": {"this_property": ["HSE06 single point with band energies (12 atoms, 45 k-points, bands at 10 k-points): 4.0 min on 16 vCPUs (AMD EPYC).", "r²SCAN single point, 2 runs (12 atoms): 12 s (3×3×3 k-mesh) and 41 s (108 k-points) on 4 vCPUs (Intel Xeon).", "r²SCAN single point with band energies, 2 runs (12 atoms, 3×3×3 k-mesh): 8 s (bands at 71 k-points) and 16 s (bands at 77 k-points) on 16 vCPUs.", "r²SCAN single point with band energies (12 atoms, 3×3×3 k-mesh, bands at 17 k-points): 15 s on 4 vCPUs (Intel Xeon).", "r²SCAN+SOC single point with band energies (12 atoms, 3×3×3 k-mesh, with a search for the band edges over many further k-points): 10 s on 16 vCPUs (Intel Xeon).", "Together these used 78 vCPU-minutes.", "Of these, the runs added for a study of the band edges with spin–orbit coupling (methods run: r²SCAN, r²SCAN+SOC) used 14 vCPU-minutes.", "A calculation may also rest on runs that weren't added for it."]}}